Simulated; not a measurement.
{"formula": "SrHfSi2O7", "space_group": "C2", "property": "relaxed structure and formation energy", "method": {"name": "r²SCAN", "program": "dft", "known_error": "On oxides and halides in our tests, it missed measured formation enthalpies by 0.07 eV per atom and volumes by 1% on average. Its competing phases and elements may have used any of our builds. Put on one zero, their energies agreed within 0.13 meV per atom in nine of ten, but about one magnetic run in fifty ended in another state."}, "notes": ["A learned potential took the relaxation's first steps, and DFT finished it. No distortion of lower symmetry was looked for, except any that an order of spins or orbitals brings, so the crystal may be unstable against one.", "The values with spin–orbit coupling rest on a further run, with no atom moved. All the others leave it out.", "The hull is built from a list of measured and predicted phases of these elements, in the same method. Most of those were relaxed by a learned potential and then loosely by DFT, which in a few left the potential's cell as it was.", "In our tests the cohesive energies of 22 transition metals missed by 0.4 eV per atom on average, and a compound carries its elements' errors in proportion.", "A label such as O1 counts that element's sites, in the structure's order.", "The formation energy is relative to fcc Sr (ferromagnetic in r²SCAN, unlike the real metal; the moments lower that metal by about 8 meV per Sr atom), hcp Hf, diamond Si and O₂ molecules.", "The gap in r²SCAN is typically 20 to 30% too narrow, by our tests."], "caution": "Some of these results are doubtful; see the notes after them.", "values": {"formation_energy_eV_per_atom": -3.345, "energy_above_hull_meV_per_atom": 26, "cohesive_energy_eV_per_atom": 6.74, "band_gap_eV": 5.74, "gap_is_direct": true, "least_direct_gap_eV": 5.74, "density_g_per_cm3": 5.13, "volume_Å3_per_atom": 12.79, "magnetic_order": "none", "formation_energy_with_spin_orbit_eV_per_atom": -3.343, "band_gap_with_spin_orbit_eV": 5.74, "least_direct_gap_with_spin_orbit_eV": 5.74, "dimensions_of_bonding": 3, "is_polar": true, "nearest_neighbours_Å": {"Si–O": 1.61, "Hf–O": 2.05, "Sr–O": 2.39}, "neighbours": {"Sr": "8 O (4 at 2.39 to 2.41 and 4 at 2.80 to 2.97 Å)", "Hf": "6 O (2 at 2.05, 2 at 2.08 and 2 at 2.14 Å) [HfO₆ octahedron, angles 82 to 106°]", "Si": "4 O (1 at 1.61, 2 at 1.63 and 1 at 1.67 Å) [SiO₄ tetrahedron, angles 104 to 116°]", "O1": "2 Si at 1.67 Å (140° apart) and 2 Sr at 2.97 Å", "O2 and O4": "1 Si at 1.61 to 1.63 Å, 1 Hf at 2.05 to 2.14 Å (Si–O–Hf 132 to 139°) and 1 Sr at 2.39 to 2.41 Å", "O3": "1 Si at 1.63 Å, 1 Hf at 2.08 Å (Si–O–Hf 153°) and 1 Sr at 2.80 Å"}, "shortest_distances_of_other_pairs_Å": {"Si–Si": 3.14, "Sr–Si": 3.29, "Hf–Si": 3.43, "Sr–Hf": 3.49}, "lowest_mixture_of_other_formulas": [{"formula": "HfSiO4", "space_group": "I4_1/amd", "share_of_atoms": 0.545, "formation_energy_eV_per_atom": -3.451, "structure_is_from": "the Materials Project"}, {"formula": "SrSiO3", "space_group": "C2/c", "share_of_atoms": 0.455, "formation_energy_eV_per_atom": -3.271, "structure_is_from": "the Materials Project"}], "energy_above_that_mixture_meV_per_atom": 24}, "structure": {"cell": {"a": 7.023, "b": 8.707, "c": 4.674, "beta": 100.18}, "sites": [["Sr", "2a", 0, 0, 0], ["Hf", "2a", 0, 0.5993, 0], ["Si", "4c", 0.2095, 0.2749, 0.4256], ["O", "2b", 0, 0.2101, 0.5], ["O", "4c", 0.1361, 0.7794, 0.276], ["O", "4c", 0.1737, 0.436, 0.2461], ["O", "4c", 0.2218, 0.6428, 0.7806]], "relaxed_in": "r²SCAN", "before_relaxation": {"source": "a calculated one from the Open Quantum Materials Database", "space_group": "C2", "cell": {"a": 7.016, "b": 8.657, "c": 4.678, "beta": 100.04}, "sites": [["Sr", "2a", 0, 0, 0], ["Hf", "2a", 0, 0.5966, 0], ["Si", "4c", 0.2107, 0.2731, 0.427], ["O", "2b", 0, 0.2072, 0.5], ["O", "4c", 0.1356, 0.7783, 0.2729], ["O", "4c", 0.1744, 0.4347, 0.2444], ["O", "4c", 0.2198, 0.6388, 0.7776]]}}, "notes_on_the_results": {"notes": ["Through its 8 O, Sr shares edges with 3 Hf and 2 Si, and corners with 2 Sr and 6 Si. Through its 6 O, Hf shares edges with 3 Sr, and corners with 6 Si. Through its 4 O, Si shares an edge with 1 Sr, and corners with 3 Sr, 3 Hf and 1 Si (Si–O–Si 140°).", "The crystal lies 26 meV per atom above another structure of this formula, one from OQMD in space group P2_1/c. That structure has a formation energy of −3.370 eV per atom and 13.3 Å³ per atom, and is listed with 44 atoms in its primitive cell. On its own mesh of k-points, that structure's gap is 5.8 eV in r²SCAN.", "No moments survive from a start with parallel spins.", "The band gap is direct, at Γ."]}, "run_times": {"relaxation_and_ground_state": ["The learned potential PET-MAD, first guess at the structure, which DFT may not use (11 atoms): 16 s on 4 vCPUs (AMD EPYC).", "r²SCAN single point, 3 runs (11 atoms): from 8 s (48 k-points) to 25 s (288 k-points) on 4 vCPUs (AMD EPYC), summing to 48 s.", "r²SCAN relaxation (11 atoms, 75 k-points, 6 steps): 17 s on 4 vCPUs (AMD EPYC).", "r²SCAN single point with band energies, 2 runs (11 atoms, 75 k-points): 12 s (bands at 11 k-points) and 24 s (bands at 114 k-points) on 4 vCPUs (AMD EPYC).", "r²SCAN+SOC single point with band energies (11 atoms, 48 k-points, bands at 9 k-points): 8 s on 16 vCPUs (AMD EPYC).", "Together these used 9.9 vCPU-minutes."]}}